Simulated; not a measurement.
{"formula": "Y4Al2O9", "space_group": "P2_1/c", "property": "point defect", "of": {"defect": "interstitial Al"}, "method": {"name": "HSE06 supercell at one k-point, with the atoms held where r²SCAN left them after a search in PBEsol, and corrected for its size", "program": "VASP 6.6.1, with our DFT code for the band gap and the permittivities, and pydefect 0.10.1 for the correction", "known_error": "This sort of defect wasn't checked systematically, but donors' levels deeper than 0.1 eV were 0.3 eV from measured ones on average, and anion vacancies' 0.5 eV."}, "notes": ["Charges from +3 to −3 were calculated, in a supercell of 120 atoms whose images lie 11.2 Å apart. There, at one mean-value k-point, away from Γ, VASP relaxed 16 defect structures with PBEsol, and then, with r²SCAN, the best at each charge that the defect held. A relaxation stops, often at its first step in the second functional, once it is predicted to gain under 4 meV more in the first or 8 meV in the second, and that gain is counted. One that runs out of steps may have up to 50 meV left. The size correction (after Kumagai and Oba) uses a static permittivity of 12.4 to 14.3 by axis.", "VASP then ran HSE06 on six of the defect's structures and on the perfect cell, with the atoms held. Those are the states that were stable in r²SCAN or might become so, and the hybrid hasn't tested any other charge. The valence-band top is the perfect cell's highest level, moved by r²SCAN's step from its k-point to the true top, and the gap of 6.1 eV is HSE06's by our DFT code.", "Each charge's spin was chosen in PBEsol, at a k-point that splits degenerate levels, so a higher one may be the true one. Only its likeliest places were calculated, so a lower one may have been missed. Only the nearest neighbours are listed, so longer bonds may be left out.", "The remaining notes are on the crystal's structure and ground state.", "The gap in r²SCAN is typically 20 to 30% too narrow, by our tests."], "caution": "Some of these results are doubtful; see the notes after them.", "structure": {"cell": {"a": 7.347, "b": 10.415, "c": 11.135, "beta": 108.35}, "sites": [["Y", "4e", 0.0852, 0.117, 0.4117], ["Y", "4e", 0.2321, 0.6118, 0.7131], ["Y", "4e", 0.2764, 0.0941, 0.8051], ["Y", "4e", 0.4092, 0.6326, 0.0587], ["Al", "4e", 0.0883, 0.6801, 0.3842], ["Al", "4e", 0.4551, 0.1748, 0.1243], ["O", "4e", 0.0258, 0.5244, 0.3293], ["O", "4e", 0.0332, 0.2286, 0.7477], ["O", "4e", 0.1134, 0.7366, 0.5366], ["O", "4e", 0.1891, 0.0033, 0.6064], ["O", "4e", 0.3185, 0.7228, 0.3824], ["O", "4e", 0.3218, 0.2366, 0.9779], ["O", "4e", 0.3334, 0.0002, 0.3911], ["O", "4e", 0.4329, 0.0104, 0.1414], ["O", "4e", 0.4759, 0.2418, 0.7659]], "relaxed_in": "r²SCAN", "starting_structure": "a calculated one from the Materials Project"}, "values": {"host_band_gap_eV": 6.13, "stable_charges": null, "transition_levels": [{"charges": "+3/+1", "above_valence_band_eV": null, "below_conduction_band_eV": null}, {"charges": "+1/0", "above_valence_band_eV": null, "below_conduction_band_eV": null}, {"charges": "0/-1", "above_valence_band_eV": null, "below_conduction_band_eV": null}, {"charges": "-1/-3", "above_valence_band_eV": null, "below_conduction_band_eV": null}]}, "ground_state": {"method": "r²SCAN", "program": "our DFT code", "energy_above_hull_meV_per_atom": 22, "magnetic_order": "none"}, "notes_on_the_results": {"notes": ["As the Fermi level rises through the gap, the defect's charge seems to go from +3 to +1, then 0, then −1, then −3. (+3/+1) isn't settled: at a charge of +2, the search for a trapped electron found only one that has at most a quarter of its orbital on any one atom, and whose depth this method can't give. Whatever that state's energy, the charges +3 and +1 cross 4.61 eV above the valence-band top and 1.52 eV below the conduction-band bottom. The charge of +1 may not be stable at all, since the state at a charge of +2 may lie lower. (+1/0) isn't settled, and came out 5.54 eV above the valence-band top and 0.58 eV below the conduction-band bottom. (0/−1) isn't settled, and came out 5.60 eV above the valence-band top and 0.53 eV below the conduction-band bottom. (−1/−3) isn't settled, and came out 5.67 eV above the valence-band top and 0.46 eV below the conduction-band bottom. It takes more than one electron at once (negative U), and there the charge −2 lies 0.17 eV higher.", "Counting from the valence-band top, the study from r²SCAN's energies, in the same gap, has (+3/+1) unsettled at 4.68 eV; (+1/0) at 5.49 eV; (0/−3) at 5.63 eV.", "At a charge of +3, it has 5 O at 1.76 to 1.95 Å. At a charge of +1, it has 3 O at 1.83 to 1.88 Å. At a charge of 0, with one unpaired electron, it has 3 O at 1.88 to 1.94 Å, and one O atom has moved 0.8 Å away from it. At a charge of −1, it has 2 O at 1.92 to 2.01 Å. At a charge of −3, it has 1 O at 2.03 Å and 1 Al at 2.37 Å, and one O atom has moved 0.8 Å away from it.", "HSE06 often makes so wide a gap too narrow, by a few tenths of an eV or, in the widest, by over 2 eV, so levels may lie further from one edge or both than is given, and one just inside the true gap may be missed.", "Another form of this crystal is 2 meV per atom lower, so this one may be unstable to a distortion that this supercell can't hold."]}, "run_times": {"this_property": ["Our DFT code, r²SCAN single point (60 atoms, 12 k-points): 17 s on 16 vCPUs (AMD EPYC).", "Our DFT code, HSE06 single point with band energies (60 atoms, 6 k-points, bands at 1 k-point): 2.3 min on 32 vCPUs (AMD EPYC).", "Our DFT code, r²SCAN single point with band energies (60 atoms, 36 k-points, bands at 4 k-points): 21 s on 16 vCPUs (AMD EPYC).", "Our DFT code, r²SCAN DFPT Γ-point phonons, permittivity and Born charges with their ground state (60 atoms, 12 k-points, further k-points of its own for the field's response): 6.9 min on 16 vCPUs (AMD EPYC).", "pydefect, finite-size charge corrections, 31 runs: 2 to 8 s each on 4 vCPUs, summing to 99 s.", "Its runs, timed or not, include those on the perfect crystal, and the semilocal search for the defect's structures."]}}